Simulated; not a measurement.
{"film": "amorphous In–Ga–Zn oxide (In:Ga:Zn = 3:1:2)", "atoms_in_a_cell": {"In": 36, "Ga": 12, "Zn": 24, "O": 96}, "method": "Plane-wave PAW calculations in our DFT code, on periodic amorphous cells of about 72 metal atoms, which a learned potential quenched and r²SCAN relaxed. The other methods are single points there, and the nuclei are at rest. DD-PBE0 has 1/ε∞ of exact exchange, and HISS is a double range-separated hybrid. DD-RSH-CAM has Thomas and Fermi's range here, counting the d shells, which isn't fitted to ε(q) as the published method's is. In the gaps that share is 0.26 and that range 1.28 Å⁻¹, while for ε∞ DD-PBE0's share is 1.11 over r²SCAN's ε∞ of the cell. The structures are from the one k-point (¼, ¼, ¼), and the levels and masses from a 2×2×2 mesh that includes Γ. Permittivities are by perturbation theory, with the field on a shifted 2×2×2 mesh. The middle of the smooth cutoff is at 540 eV, or 510 in the hybrids and 570 in TASK, and the ageing's trials were at 330.", "film's_making": "The film is modelled by 7 cubic, periodic and stoichiometric cells of 168 atoms, with no surface and no hydrogen of their own. A learned potential cooled each from a melt, at 10 K/ps from 1,900 to 700 K, at no pressure. 1 more of this film's cells was dropped for beginning to crystallise. r²SCAN relaxed the cells to zero pressure, though a cube keeps a shear stress of about 1 GPa, and aged them: it put a vacancy (neutral, and +2) or a proton at each O, or a hydride beside each metal atom, relaxed, undid that and relaxed again, and kept any form that was over 0.04 eV lower with no O–O or metal–metal bond. A wider search can still find lower ones. A sputtered or ALD film isn't made so, and its structure may differ.", "definitions": "The gap is from the highest filled level to the lowest empty one. The former is a localised tail state, so it isn't a Tauc gap. An edge's zero is the electrostatic potential within 0.5 Å of the O nuclei, less the free atom's, as a mean. It depends on the PAW datasets, so only changes between films in one method mean anything. Those aren't band offsets, since the zero moves with O's neighbours, as a core level does. The mass is the mean of three at the conduction band's minimum, with no carriers. The ions' part is harmonic and at fixed strain, and one soft mode can raise it greatly, so a film's is its cells' median. A metal atom is bonded to each O within 2.65 Å for In, 2.4 for Ga and 2.5 for Zn. The number of atoms that a state is spread over is the inverse of the sum of their shares' squares. Bragg strength is the mean of the three largest |⟨exp(ik·r)⟩|², and crystal-like atoms are counted by Steinhardt's q₆, each for the more ordered of the cations and the anions. A cell that passed 0.35 or 25% was dropped.", "known_errors": "In one cell of InGaZnO₄, Γ alone gave gaps within 0.05 eV (1.1%) of this mesh's in r²SCAN, TASK, HSE06, PBE0, DD-RSH-CAM and G₀W₀, and finer meshes raised r²SCAN's ε∞ by 0.4%. G₀W₀'s gap there, at Γ, was 21% wider from HSE06 than from r²SCAN. Before any ageing, eight cells of InGaZnO₄ that were three times as large had mean gaps at Γ 11 ± 4% narrower in r²SCAN and 7 ± 2% in HSE06 than eight of this size (with standard errors). So the gap isn't converged in size, probably since a larger cell holds a deeper tail state. In r²SCAN those cells were 1.3 ± 0.8% denser, and their mean bonds 0.1 to 0.2% longer. For ten cells drawn at random across the films, r²SCAN in VASP (at 600 eV, with its own PAW datasets) gave gaps at Γ 1.2 to 2.7% narrower than our DFT code's, and pressures of 0.8 to 1.1 GPa, which our DFT code's stiffnesses turn into 0.8 to 1.2% more volume. With harder datasets, at 750 eV and Γ alone, one of them had −0.6 GPa.", "lab_check": "Against measured films, r²SCAN's densities of InGaZnO₄, In₂O₃ and Ga₂O₃ were 2.3% off and the peaks of six bond lengths 0.9% (root mean squares), within our bars of 5 and 2%. Ten measured gaps, of eight compositions from In:Ga:Zn 1:0:1 to Ga₂O₃, were compared with the nearest of ours. On average HSE06's were 21% too narrow, which misses our bar of 15%, r²SCAN's 56%, TASK's 25% and those of G₀W₀ on r²SCAN 6%, while HISS's were 8% too wide, DD-PBE0's 9% and DD-RSH-CAM's 34%. A measured gap is an extrapolated onset, which leaves out the tail states that set these. HSE06's changes with composition were off by 18% of the measured changes (0.14 eV), within our bar of 50%. With no bar set, for InGaZnO₄ and Ga₂O₃ the root of DD-PBE0's ε∞ was 3 to 5% under the refractive index at 620 to 980 nm, and that ε∞ with the ions' part was 1 and 10% over the static permittivity. The masses and edges weren't checked.", "cell": 6, "structure_in_r²SCAN": {"cube's_side_Å": 12.8635, "positions_Å": ["In 6.295 3.109 6.951", "In 9.895 7.785 0.026", "In 3.682 12.248 0.202", "In 9.527 11.606 12.236", "In 6.645 6.459 8.313", "In 12.459 3.568 7.262", "In 6.344 3.502 12.619", "In 12.758 1.982 9.965", "In 9.471 4.784 7.085", "In 6.925 10.649 1.179", "In 1.137 8.269 5.234", "In 12.639 12.189 3.280", "In 2.432 10.302 7.906", "In 2.998 2.959 12.226", "In 12.671 7.309 2.229", "In 8.095 5.838 11.190", "In 8.997 7.847 6.221", "In 3.420 7.191 3.194", "In 6.386 6.171 4.918", "In 10.043 2.419 11.617", "In 11.091 5.417 10.169", "In 6.757 10.159 7.882", "In 6.340 6.833 1.259", "In 0.733 7.412 11.800", "In 12.766 4.595 0.421", "In 0.031 0.177 7.120", "In 5.442 1.031 2.110", "In 9.682 8.341 9.431", "In 2.690 2.824 7.948", "In 10.348 2.082 4.397", "In 4.498 0.212 7.051", "In 4.524 8.573 5.938", "In 9.607 4.772 1.391", "In 11.435 4.949 4.191", "In 3.802 7.938 9.967", "In 7.370 3.512 3.344", "Ga 0.075 0.100 12.640", "Ga 2.617 11.565 5.085", "Ga 7.496 0.182 8.525", "Ga 9.922 11.687 8.549", "Ga 1.773 10.155 2.196", "Ga 4.435 4.259 2.552", "Ga 0.262 7.971 8.871", "Ga 12.007 9.948 0.154", "Ga 4.782 11.196 9.848", "Ga 8.864 7.987 2.932", "Ga 0.589 2.311 4.765", "Ga 9.251 12.249 2.975", "Zn 6.898 9.273 11.328", "Zn 2.149 0.023 10.134", "Zn 11.725 6.743 6.821", "Zn 4.835 1.403 10.170", "Zn 1.823 1.813 1.923", "Zn 4.577 4.736 9.985", "Zn 3.124 5.770 0.236", "Zn 3.716 1.917 4.705", "Zn 3.291 6.337 7.237", "Zn 8.330 1.345 1.162", "Zn 10.974 9.562 4.115", "Zn 9.844 1.711 7.511", "Zn 7.581 3.128 9.547", "Zn 2.052 10.258 11.642", "Zn 12.392 10.935 10.098", "Zn 4.158 8.786 0.293", "Zn 7.445 0.623 5.134", "Zn 6.904 0.184 11.591", "Zn 7.454 9.956 4.498", "Zn 9.562 11.633 5.756", "Zn 1.698 5.312 4.627", "Zn 11.596 2.025 1.735", "Zn 1.611 5.099 9.939", "Zn 11.856 9.844 6.994", "O 9.358 9.656 5.273", "O 10.638 8.369 7.519", "O 0.257 9.585 11.474", "O 12.439 0.680 4.939", "O 9.470 4.031 3.477", "O 10.413 6.210 5.581", "O 7.750 9.439 2.649", "O 10.333 10.504 9.885", "O 3.012 5.147 3.238", "O 6.258 9.691 5.958", "O 10.684 8.172 2.845", "O 10.760 11.466 3.656", "O 6.527 5.625 12.460", "O 5.247 6.673 6.690", "O 7.905 6.079 6.726", "O 2.733 6.877 5.385", "O 9.290 0.491 9.019", "O 6.594 11.632 9.336", "O 5.281 11.881 1.592", "O 10.117 9.797 0.236", "O 8.151 3.636 11.286", "O 10.995 3.338 10.098", "O 12.097 2.915 3.449", "O 1.242 1.997 6.620", "O 4.206 7.062 1.251", "O 10.713 3.449 5.961", "O 0.121 0.625 1.607", "O 3.561 1.011 8.752", "O 2.814 9.760 5.582", "O 0.022 10.458 1.728", "O 5.330 9.446 10.195", "O 8.032 11.839 4.311", "O 8.479 8.080 11.233", "O 1.609 7.138 9.824", "O 3.207 4.837 8.412", "O 6.769 1.342 9.834", "O 11.169 11.670 7.152", "O 6.577 0.864 6.936", "O 8.413 3.069 7.749", "O 1.266 6.339 0.776", "O 7.463 11.097 11.963", "O 1.380 3.224 0.697", "O 11.372 5.213 8.033", "O 5.351 6.566 9.925", "O 0.007 5.375 11.335", "O 0.306 12.658 9.359", "O 4.778 12.505 11.249", "O 7.927 3.450 1.278", "O 8.025 7.328 4.391", "O 2.849 10.956 9.939", "O 12.043 1.448 11.822", "O 9.979 5.790 12.221", "O 11.677 11.670 12.221", "O 0.584 7.377 7.141", "O 4.865 3.061 11.104", "O 6.456 1.418 0.293", "O 2.971 4.995 11.336", "O 1.969 1.875 10.753", "O 8.402 11.456 7.455", "O 7.223 1.401 3.324", "O 2.072 2.039 3.775", "O 3.000 10.300 0.834", "O 6.057 5.296 2.830", "O 0.162 6.578 4.151", "O 4.289 2.449 6.507", "O 4.889 2.666 3.311", "O 4.371 4.101 0.743", "O 1.748 8.476 2.974", "O 0.427 4.173 5.394", "O 1.789 11.547 3.446", "O 11.650 7.538 9.979", "O 1.773 11.930 6.710", "O 9.060 6.037 9.362", "O 2.864 8.392 11.774", "O 4.511 11.126 7.870", "O 9.951 1.109 2.534", "O 12.566 9.726 5.197", "O 7.815 8.396 8.242", "O 8.499 12.057 1.353", "O 3.495 1.282 0.990", "O 11.728 1.716 7.992", "O 3.412 8.366 7.924", "O 12.031 7.987 0.342", "O 11.564 5.471 2.022", "O 8.944 0.771 12.121", "O 6.169 4.286 8.679", "O 9.349 0.871 5.752", "O 0.381 9.798 8.519", "O 6.105 8.826 0.319", "O 6.726 4.094 5.219", "O 4.013 12.774 5.055", "O 1.712 12.229 12.157", "O 5.159 7.785 4.064", "O 10.908 3.330 0.501", "O 8.529 6.824 1.478", "O 0.892 3.592 8.914"], "greatest_shear_stress_from_being_held_cubic_GPa": 1.2}, "network_in_r²SCAN": {"percent_of_atoms_by_their_number_of_bonds": {"In": {"5": 47, "6": 50, "7": 3}, "Ga": {"4": 67, "5": 33}, "Zn": {"4": 62, "5": 29, "6": 8}, "O": {"3": 28, "4": 70, "5": 2}}, "bonds'_quartiles_Å": {"In–O": [2.117, 2.166, 2.25], "Ga–O": [1.842, 1.87, 1.92], "Zn–O": [1.961, 2.015, 2.08]}, "percent_of_linked_polyhedra_that_share": {"a corner": 76, "an edge": 23, "a face": 0}, "radius_of_a_cell's_widest_void_to_the_nuclei_Å": 2.7, "Bragg_strength": 0.15, "percent_of_crystal-like_atoms": 0, "mean_Bader_charges_e": {"In": 1.93, "Ga": 1.93, "Zn": 1.31, "O": -1.29}}, "edge_states_in_HSE06": {"highest_filled": {"atoms_that_it_is_spread_over": 15, "percent_on": {"In": 2, "Ga": 0, "Zn": 14, "O": 84}}, "lowest_empty": {"atoms_that_it_is_spread_over": 151, "percent_on": {"In": 31, "Ga": 5, "Zn": 13, "O": 51}}}, "warnings_on_these_values": ["permittivities: soft_polar_mode"], "values": {"gap, in eV": {"r²SCAN": 1.11, "TASK": 1.99, "HSE06": 2.2, "HISS": 3.09, "DD-PBE0": 2.98, "DD-RSH-CAM": 3.74, "G₀W₀ on r²SCAN": 2.4}, "valence edge against a reference at the O atoms, in eV": {"r²SCAN": -10.17, "TASK": -10.66, "HSE06": -11.0, "HISS": -12.01, "DD-PBE0": -11.49, "DD-RSH-CAM": -12.28}, "conduction edge against a reference at the O atoms, in eV": {"r²SCAN": -9.07, "TASK": -8.67, "HSE06": -8.81, "HISS": -8.92, "DD-PBE0": -8.51, "DD-RSH-CAM": -8.53}, "electron's effective mass, in m₀": {"r²SCAN": 0.209, "TASK": 0.262, "HSE06": 0.236}, "optical permittivity ε∞": {"r²SCAN": 4.34, "DD-PBE0": 3.91}, "ions' part of the static permittivity": {"r²SCAN": 10.0}, "density, in g/cm³": {"r²SCAN": 6.3}, "mean In–O bond, in Å": {"r²SCAN": 2.189}, "mean Ga–O bond, in Å": {"r²SCAN": 1.885}, "mean Zn–O bond, in Å": {"r²SCAN": 2.036}, "mean number of bonds of In": {"r²SCAN": 5.56}, "mean number of bonds of Ga": {"r²SCAN": 4.33}, "mean number of bonds of Zn": {"r²SCAN": 4.46}, "mean number of bonds of O": {"r²SCAN": 3.74}}, "ageing_in_r²SCAN": {"trials": 360, "of_which_lowered_the_cell": 0, "lower_forms_taken": 0, "each_cell's_fall_in_energy_eV": [0.0], "like_trials_afterwards_at_random_sites": 24, "falls_of_over_0.04_eV_in_those": []}, "note_on_the_runs": "A run of the ageing, or of its test, holds dozens to hundreds of relaxations, of which only the longest gives the steps and atoms below. A figure in a warning there is one run's.", "run_times": ["anneals by molecular dynamics, and relaxations with a learned potential, and not DFT, 7 runs (168 atoms): 125 to 1,118 s each on one shared H100.", "r²SCAN relaxation of the atoms and the volume, in our DFT code (168 atoms): 12 s on one H200.", "r²SCAN relaxations that age the cell, in our DFT code, 2 runs (169 atoms): 147 to 1,216 s each on one H200.", "permittivities by perturbation theory, in r²SCAN and then DD-PBE0, in our DFT code (168 atoms): 169 s on one H200.", "single points in r²SCAN, TASK, HSE06, HISS, DD-PBE0, DD-RSH-CAM, with the search for lower states, in our DFT code (168 atoms): 202 s on one H200.", "G₀W₀ on r²SCAN, in our DFT code (168 atoms): 37 s on one H200.", "effective masses by perturbation theory, in r²SCAN, TASK and HSE06, in our DFT code (168 atoms): 27 s on one H200.", "r²SCAN relaxations that test the cell's ageing, in our DFT code (167 atoms): 126 s on one H200."]}